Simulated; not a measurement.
{"material": "amorphous Sr₀.₆Si₀.₄O₁.₄ on 4H-SiC", "family": "amorphous insulators on GaN and silicon carbide", "design": {"channel": "4H-SiC", "host": "Sr", "guest": "Si", "share": 0.4, "nitrogen": 0}, "what": "one periodic stack of amorphous Sr₀.₆Si₀.₄O₁.₄ and 4H-SiC(0001), with two interfaces", "formula": "Sr25C120H24O71Si137", "method": "Quenched from the melt with the learned potential PET-MAD, and partly relaxed in r²SCAN with the channel's inner planes held. The barriers use this stack's line-up, HSE06 edges for the channel, and dielectric-dependent PBE0 edges for the vibrating glass. The channel is two mirrored halves, whose backs are capped with hydrogen and face each other across a gap.", "check_against_measurements": {"summary": "Barriers for holes were compared with 18 photoemission values from three groups, mostly of simple oxides on GaN. A change of insulator within one group's values was 0.63 eV off, against 1.03 eV for predicting no change, but among the metal oxides alone it was hardly better than predicting no change. Barriers for electrons failed the same check (1.6 eV off, no better than no change), and oxynitrides, the interface's own dipole and the other properties are unchecked.", "properties": {"barrier for holes": {"bar": "missed, with an error in a change of 0.63 eV, where 0.5 was allowed and predicting no change gives 1.03", "least_change_taken_as_resolved": "0.65 eV"}}, "failed": {"barrier for electrons": "an error in a change of 1.63 eV, against a bar of 0.50 and 1.60 for predicting no change"}}, "known_limit": "Against 12 measured cases on GaN and SiC, ten of this method's conduction edges were within about 0.8 eV, as often high as low. MgO's was about 3 eV too low, and that of an oxide of Al and Ti 1.5 eV too high. So a change in the barrier for electrons between insulators was no better than predicting none.", "caveats": ["By our own rule, a cell is partly crystallised if its cations' strongest Bragg peak is over half a perfect crystal's. Glassy ones have 0.15 to 0.4 of it, and some lie between.", "The hybrid's gaps of these glasses can miss those of real films by about 2 eV either way. Silica's is 9.9 eV against a measured 8.9 (Afanas'ev and Stesmans, 2000), and MgO's barriers on GaN are 2.3 eV for holes and 0.1 for electrons, against a measured 1.2 and 2.8 (Supardan and colleagues, 2019)."], "quench_ps": 13.8, "partly_crystallised": false, "strongest_bragg_peak_of_the_cations": 0.175, "barriers_ev": {"electrons": 1.754, "holes": 1.47}, "r2scan_gap_at_one_k_point_ev": 2.49, "largest_force_left_ev_angstrom": 0.057, "structure_from_learned_potential": {"lattice_angstrom": [[9.228, 5.328, 0.0], [-9.228, 5.328, 0.0], [0.0, 0.0, 47.312]], "sites_fractional": [["Si", 0.0034, 0.5039, 0.5782], ["Si", 0.1676, 0.8365, 0.5778], ["Si", 0.0013, 0.0054, 0.582], ["Si", 0.1693, 0.3353, 0.5822], ["Si", 0.3331, 0.6695, 0.5789], ["Si", 0.3355, 0.173, 0.5819], ["Si", 0.501, 0.5028, 0.5774], ["Si", 0.6689, 0.8365, 0.578], ["Si", 0.5048, 0.006, 0.5796], ["Si", 0.6681, 0.3341, 0.5792], ["Si", 0.8334, 0.6699, 0.5783], ["Si", 0.836, 0.1707, 0.5778], ["C", 0.1681, 0.6697, 0.5648], ["C", 0.3361, 0.0043, 0.5673], ["C", 0.1685, 0.1697, 0.5671], ["C", 0.3338, 0.5029, 0.5665], ["C", 0.5009, 0.8366, 0.5668], ["C", 0.5027, 0.3361, 0.5664], ["C", 0.668, 0.6699, 0.5646], ["C", 0.8347, 0.0031, 0.5662], ["C", 0.6684, 0.1698, 0.565], ["C", 0.8346, 0.5021, 0.5667], ["C", 0.0006, 0.8367, 0.5666], ["C", 0.0033, 0.337, 0.5664], ["Si", 0.1669, 0.6669, 0.5254], ["Si", 0.3338, 0.0012, 0.5265], ["Si", 0.1669, 0.1672, 0.5271], ["Si", 0.3328, 0.4999, 0.5262], ["Si", 0.5, 0.8339, 0.5261], ["Si", 0.5, 0.3332, 0.5262], ["Si", 0.6669, 0.6673, 0.5252], ["Si", 0.8341, 0.0006, 0.5261], ["Si", 0.6666, 0.1671, 0.5255], ["Si", 0.8333, 0.5001, 0.526], ["Si", 0.0001, 0.8344, 0.5262], ["Si", 0.001, 0.3338, 0.5262], ["C", 0.1667, 0.5, 0.5128], ["C", 0.3333, 0.8333, 0.5128], ["C", 0.1667, 1.0, 0.5128], ["C", 0.3333, 0.3333, 0.5128], ["C", 0.5, 0.6667, 0.5128], ["C", 0.5, 0.1667, 0.5128], ["C", 0.6667, 0.5, 0.5128], ["C", 0.8333, 0.8333, 0.5128], ["C", 0.6667, 1.0, 0.5128], ["C", 0.8333, 0.3333, 0.5128], ["C", 0.0, 0.6667, 0.5128], ["C", 0.0, 0.1667, 0.5128], ["Si", 0.1667, 0.5, 0.4728], ["Si", 0.3333, 0.8333, 0.4728], ["Si", 0.1667, 1.0, 0.4728], ["Si", 0.3333, 0.3333, 0.4728], ["Si", 0.5, 0.6667, 0.4728], ["Si", 0.5, 0.1667, 0.4728], ["Si", 0.6667, 0.5, 0.4728], ["Si", 0.8333, 0.8333, 0.4728], ["Si", 0.6667, 1.0, 0.4728], ["Si", 0.8333, 0.3333, 0.4728], ["Si", 0.0, 0.6667, 0.4728], ["Si", 0.0, 0.1667, 0.4728], ["C", 0.1667, 0.6667, 0.4595], ["C", 0.3333, 0.0, 0.4595], ["C", 0.1667, 0.1667, 0.4595], ["C", 0.3333, 0.5, 0.4595], ["C", 0.5, 0.8333, 0.4595], ["C", 0.5, 0.3333, 0.4595], ["C", 0.6667, 0.6667, 0.4595], ["C", 0.8333, 0.0, 0.4595], ["C", 0.6667, 0.1667, 0.4595], ["C", 0.8333, 0.5, 0.4595], ["C", 0.0, 0.8333, 0.4595], ["C", 0.0, 0.3333, 0.4595], ["Si", 0.1667, 0.6667, 0.4196], ["Si", 0.3333, 0.0, 0.4196], ["Si", 0.1667, 0.1667, 0.4196], ["Si", 0.3333, 0.5, 0.4196], ["Si", 0.5, 0.8333, 0.4196], ["Si", 0.5, 0.3333, 0.4196], ["Si", 0.6667, 0.6667, 0.4196], ["Si", 0.8333, 0.0, 0.4196], ["Si", 0.6667, 0.1667, 0.4196], ["Si", 0.8333, 0.5, 0.4196], ["Si", 0.0, 0.8333, 0.4196], ["Si", 0.0, 0.3333, 0.4196], ["C", 1.0, 0.5, 0.4064], ["C", 0.1667, 0.8333, 0.4064], ["C", 0.0, 0.0, 0.4064], ["C", 0.1667, 0.3333, 0.4064], ["C", 0.3333, 0.6667, 0.4064], ["C", 0.3333, 0.1667, 0.4064], ["C", 0.5, 0.5, 0.4064], ["C", 0.6667, 0.8333, 0.4064], ["C", 0.5, 1.0, 0.4064], ["C", 0.6667, 0.3333, 0.4064], ["C", 0.8333, 0.6667, 0.4064], ["C", 0.8333, 0.1667, 0.4064], ["Si", 1.0, 0.5, 0.3664], ["Si", 0.1667, 0.8333, 0.3664], ["Si", 0.0, 0.0, 0.3664], ["Si", 0.1667, 0.3333, 0.3664], ["Si", 0.3333, 0.6667, 0.3664], ["Si", 0.3333, 0.1667, 0.3664], ["Si", 0.5, 0.5, 0.3664], ["Si", 0.6667, 0.8333, 0.3664], ["Si", 0.5, 1.0, 0.3664], ["Si", 0.6667, 0.3333, 0.3664], ["Si", 0.8333, 0.6667, 0.3664], ["Si", 0.8333, 0.1667, 0.3664], ["C", 0.1667, 0.6667, 0.353], ["C", 0.3333, 0.0, 0.353], ["C", 0.1667, 0.1667, 0.353], ["C", 0.3333, 0.5, 0.353], ["C", 0.5, 0.8333, 0.353], ["C", 0.5, 0.3333, 0.353], ["C", 0.6667, 0.6667, 0.353], ["C", 0.8333, 0.0, 0.353], ["C", 0.6667, 0.1667, 0.353], ["C", 0.8333, 0.5, 0.353], ["C", 0.0, 0.8333, 0.353], ["C", 0.0, 0.3333, 0.353], ["H", 0.1667, 0.6667, 0.3304], ["H", 0.3333, 0.0, 0.3304], ["H", 0.1667, 0.1667, 0.3304], ["H", 0.3333, 0.5, 0.3304], ["H", 0.5, 0.8333, 0.3304], ["H", 0.5, 0.3333, 0.3304], ["H", 0.6667, 0.6667, 0.3304], ["H", 0.8333, 0.0, 0.3304], ["H", 0.6667, 0.1667, 0.3304], ["H", 0.8333, 0.5, 0.3304], ["H", 0.0, 0.8333, 0.3304], ["H", 0.0, 0.3333, 0.3304], ["Si", 0.997, 0.5005, 0.0014], ["Si", 0.1674, 0.8378, 0.9974], ["Si", 0.9945, 0.0019, 0.0013], ["Si", 0.1647, 0.3373, 0.0002], ["Si", 0.3242, 0.6611, 0.0002], ["Si", 0.3331, 0.1692, 0.0021], ["Si", 0.4971, 0.5006, 0.9985], ["Si", 0.6676, 0.8401, 0.9994], ["Si", 0.4966, 0.0017, 0.0017], ["Si", 0.6607, 0.332, 0.0011], ["Si", 0.831, 0.6705, 0.9969], ["Si", 0.8318, 0.1698, 0.0026], ["C", 0.1631, 0.6694, 0.0132], ["C", 0.3308, 0.0009, 0.0141], ["C", 0.1646, 0.1691, 0.0124], ["C", 0.331, 0.5004, 0.0136], ["C", 0.4953, 0.8316, 0.0115], ["C", 0.4986, 0.3356, 0.0143], ["C", 0.6661, 0.6709, 0.0115], ["C", 0.8307, 0.0024, 0.015], ["C", 0.6643, 0.1676, 0.0143], ["C", 0.8291, 0.5017, 0.0116], ["C", 0.9985, 0.8349, 0.0117], ["C", 0.9987, 0.3352, 0.0145], ["Si", 0.1662, 0.6676, 0.0531], ["Si", 0.3326, 0.9997, 0.0536], ["Si", 0.1664, 0.1674, 0.0533], ["Si", 0.333, 0.5001, 0.0532], ["Si", 0.499, 0.8324, 0.0529], ["Si", 0.5, 0.334, 0.0536], ["Si", 0.667, 0.6677, 0.0523], ["Si", 0.8328, 0.9998, 0.0541], ["Si", 0.666, 0.1669, 0.054], ["Si", 0.8324, 0.5008, 0.0528], ["Si", 0.9995, 0.833, 0.0524], ["Si", 0.0003, 0.3339, 0.0539], ["C", 0.1667, 0.5, 0.0664], ["C", 0.3333, 0.8333, 0.0664], ["C", 0.1667, 1.0, 0.0664], ["C", 0.3333, 0.3333, 0.0664], ["C", 0.5, 0.6667, 0.0664], ["C", 0.5, 0.1667, 0.0664], ["C", 0.6667, 0.5, 0.0664], ["C", 0.8333, 0.8333, 0.0664], ["C", 0.6667, 1.0, 0.0664], ["C", 0.8333, 0.3333, 0.0664], ["C", 0.0, 0.6667, 0.0664], ["C", 0.0, 0.1667, 0.0664], ["Si", 0.1667, 0.5, 0.1064], ["Si", 0.3333, 0.8333, 0.1064], ["Si", 0.1667, 1.0, 0.1064], ["Si", 0.3333, 0.3333, 0.1064], ["Si", 0.5, 0.6667, 0.1064], ["Si", 0.5, 0.1667, 0.1064], ["Si", 0.6667, 0.5, 0.1064], ["Si", 0.8333, 0.8333, 0.1064], ["Si", 0.6667, 1.0, 0.1064], ["Si", 0.8333, 0.3333, 0.1064], ["Si", 0.0, 0.6667, 0.1064], ["Si", 0.0, 0.1667, 0.1064], ["C", 0.1667, 0.6667, 0.1198], ["C", 0.3333, 0.0, 0.1198], ["C", 0.1667, 0.1667, 0.1198], ["C", 0.3333, 0.5, 0.1198], ["C", 0.5, 0.8333, 0.1198], ["C", 0.5, 0.3333, 0.1198], ["C", 0.6667, 0.6667, 0.1198], ["C", 0.8333, 0.0, 0.1198], ["C", 0.6667, 0.1667, 0.1198], ["C", 0.8333, 0.5, 0.1198], ["C", 0.0, 0.8333, 0.1198], ["C", 0.0, 0.3333, 0.1198], ["Si", 0.1667, 0.6667, 0.1597], ["Si", 0.3333, 0.0, 0.1597], ["Si", 0.1667, 0.1667, 0.1597], ["Si", 0.3333, 0.5, 0.1597], ["Si", 0.5, 0.8333, 0.1597], ["Si", 0.5, 0.3333, 0.1597], ["Si", 0.6667, 0.6667, 0.1597], ["Si", 0.8333, 0.0, 0.1597], ["Si", 0.6667, 0.1667, 0.1597], ["Si", 0.8333, 0.5, 0.1597], ["Si", 0.0, 0.8333, 0.1597], ["Si", 0.0, 0.3333, 0.1597], ["C", 1.0, 0.5, 0.1728], ["C", 0.1667, 0.8333, 0.1728], ["C", 0.0, 0.0, 0.1728], ["C", 0.1667, 0.3333, 0.1728], ["C", 0.3333, 0.6667, 0.1728], ["C", 0.3333, 0.1667, 0.1728], ["C", 0.5, 0.5, 0.1728], ["C", 0.6667, 0.8333, 0.1728], ["C", 0.5, 1.0, 0.1728], ["C", 0.6667, 0.3333, 0.1728], ["C", 0.8333, 0.6667, 0.1728], ["C", 0.8333, 0.1667, 0.1728], ["Si", 1.0, 0.5, 0.2129], ["Si", 0.1667, 0.8333, 0.2129], ["Si", 0.0, 0.0, 0.2129], ["Si", 0.1667, 0.3333, 0.2129], ["Si", 0.3333, 0.6667, 0.2129], ["Si", 0.3333, 0.1667, 0.2129], ["Si", 0.5, 0.5, 0.2129], ["Si", 0.6667, 0.8333, 0.2129], ["Si", 0.5, 1.0, 0.2129], ["Si", 0.6667, 0.3333, 0.2129], ["Si", 0.8333, 0.6667, 0.2129], ["Si", 0.8333, 0.1667, 0.2129], ["C", 0.1667, 0.6667, 0.2262], ["C", 0.3333, 0.0, 0.2262], ["C", 0.1667, 0.1667, 0.2262], ["C", 0.3333, 0.5, 0.2262], ["C", 0.5, 0.8333, 0.2262], ["C", 0.5, 0.3333, 0.2262], ["C", 0.6667, 0.6667, 0.2262], ["C", 0.8333, 0.0, 0.2262], ["C", 0.6667, 0.1667, 0.2262], ["C", 0.8333, 0.5, 0.2262], ["C", 0.0, 0.8333, 0.2262], ["C", 0.0, 0.3333, 0.2262], ["H", 0.1667, 0.6667, 0.2488], ["H", 0.3333, 0.0, 0.2488], ["H", 0.1667, 0.1667, 0.2488], ["H", 0.3333, 0.5, 0.2488], ["H", 0.5, 0.8333, 0.2488], ["H", 0.5, 0.3333, 0.2488], ["H", 0.6667, 0.6667, 0.2488], ["H", 0.8333, 0.0, 0.2488], ["H", 0.6667, 0.1667, 0.2488], ["H", 0.8333, 0.5, 0.2488], ["H", 0.0, 0.8333, 0.2488], ["H", 0.0, 0.3333, 0.2488], ["O", 0.6333, 0.877, 0.8871], ["Sr", 0.8938, 0.086, 0.8686], ["Sr", 0.8225, 0.332, 0.9258], ["O", 0.0461, 0.4113, 0.7022], ["Sr", 0.4668, 0.4061, 0.9195], ["O", 0.9469, 0.7892, 0.9098], ["O", 0.4897, 0.4883, 0.9655], ["Si", 0.5507, 0.9517, 0.8701], ["O", 0.6654, 0.8148, 0.6131], ["O", 0.8064, 0.6632, 0.6132], ["O", 0.6542, 0.1239, 0.8749], ["O", 0.9641, 0.8896, 0.6779], ["Si", 0.4247, 0.1699, 0.7839], ["Sr", 0.1147, 0.9182, 0.7184], ["Sr", 0.2415, 0.4234, 0.7916], ["O", 0.8989, 0.641, 0.7176], ["O", 0.2862, 0.0287, 0.7988], ["Si", 0.9793, 0.1263, 0.7464], ["O", 0.2212, 0.2336, 0.9022], ["O", 0.1711, 0.345, 0.6158], ["O", 0.7925, 0.1256, 0.8221], ["O", 0.8323, 0.1643, 0.9676], ["Sr", 0.0322, 0.9836, 0.8019], ["Sr", 0.1312, 0.0148, 0.929], ["O", 0.9783, 0.732, 0.8105], ["O", 0.3981, 0.3308, 0.86], ["O", 0.1122, 0.494, 0.9189], ["Si", 0.1731, 0.3839, 0.7132], ["O", 0.6746, 0.3165, 0.6145], ["O", 0.639, 0.5732, 0.7399], ["O", 0.148, 0.6684, 0.6593], ["Si", 0.8369, 0.0262, 0.952], ["O", 0.4653, 0.1159, 0.7548], ["O", 0.893, 0.4585, 0.7972], ["O", 0.6464, 0.4263, 0.6946], ["Sr", 0.6928, 0.8336, 0.7388], ["O", 0.1756, 0.6336, 0.803], ["O", 0.7908, 0.8845, 0.83], ["O", 0.3953, 0.3041, 0.7786], ["Sr", 0.3576, 0.8539, 0.7766], ["Si", 0.6931, 0.9512, 0.8168], ["O", 0.5752, 0.884, 0.7005], ["O", 0.6784, 0.7073, 0.9227], ["O", 0.7428, 0.3943, 0.7446], ["O", 0.0036, 0.4868, 0.9667], ["O", 0.1169, 0.2137, 0.7237], ["Si", 0.5734, 0.7125, 0.8986], ["Si", 0.8102, 0.6686, 0.9274], ["O", 0.6561, 0.6619, 0.658], ["Si", 0.2185, 0.245, 0.8684], ["O", 0.4961, 0.02, 0.9666], ["Si", 0.6788, 0.173, 0.6272], ["Sr", 0.0289, 0.543, 0.7446], ["Sr", 0.0238, 0.3525, 0.6516], ["O", 0.2916, 0.6348, 0.9653], ["O", 0.9737, 0.013, 0.9667], ["Sr", 0.7597, 0.3225, 0.8405], ["Sr", 0.2229, 0.577, 0.8675], ["O", 0.0228, 0.5283, 0.6135], ["Si", 0.6611, 0.6676, 0.6248], ["Si", 0.1689, 0.6765, 0.6262], ["O", 0.8717, 0.0681, 0.9202], ["Sr", 0.5745, 0.1237, 0.7044], ["O", 0.752, 0.5072, 0.9152], ["Si", 0.147, 0.49, 0.9512], ["Si", 0.0173, 0.6022, 0.8143], ["O", 0.3832, 0.887, 0.879], ["Sr", 0.7673, 0.9336, 0.6656], ["Sr", 0.4477, 0.362, 0.657], ["O", 0.1564, 0.353, 0.9653], ["O", 0.1644, 0.8178, 0.6132], ["Sr", 0.682, 0.5034, 0.7866], ["O", 0.6906, 0.8832, 0.9652], ["O", 0.5589, 0.2205, 0.8067], ["O", 0.3487, 0.1845, 0.6155], ["O", 0.4303, 0.5463, 0.8266], ["O", 0.1349, 0.3252, 0.8566], ["O", 0.9919, 0.0004, 0.6155], ["Sr", 0.7565, 0.204, 0.7738], ["O", 0.5349, 0.0282, 0.6145], ["O", 0.5191, 0.5222, 0.6124], ["Sr", 0.3723, 0.0782, 0.8473], ["O", 0.348, 0.167, 0.9672], ["O", 0.4093, 0.6438, 0.9079], ["O", 0.3479, 0.1307, 0.6887], ["O", 0.3135, 0.6784, 0.6138], ["Sr", 0.879, 0.6435, 0.6672], ["Sr", 0.3317, 0.7014, 0.6972], ["O", 0.2895, 0.416, 0.688], ["O", 0.5441, 0.9042, 0.8368], ["O", 0.6383, 0.3018, 0.966], ["O", 0.6313, 0.9125, 0.7847], ["O", 0.9637, 0.9669, 0.7515], ["O", 0.6571, 0.4918, 0.8374], ["O", 0.8243, 0.1773, 0.6128], ["O", 0.0204, 0.2117, 0.7763], ["O", 0.7155, 0.1784, 0.6598], ["O", 0.2289, 0.7777, 0.7339], ["Si", 0.5141, 0.4963, 0.8468], ["O", 0.4704, 0.1537, 0.9209], ["Sr", 0.4067, 0.318, 0.7263], ["Sr", 0.1721, 0.0092, 0.6479], ["Sr", 0.3541, 0.826, 0.9295], ["O", 0.9947, 0.5624, 0.8486], ["O", 0.8367, 0.6753, 0.9623], ["O", 0.1828, 0.8514, 0.9636], ["Sr", 0.8661, 0.7089, 0.8587], ["Si", 0.7333, 0.5112, 0.7233], ["O", 0.5831, 0.6077, 0.8744], ["Si", 0.4877, 0.1603, 0.9537], ["O", 0.83, 0.1071, 0.7338], ["O", 0.1423, 0.0815, 0.8544], ["O", 0.254, 0.4892, 0.7402]]}, "structure_after_r2scan": {"lattice_angstrom": [[9.228, 5.328, 0.0], [-9.228, 5.328, 0.0], [0.0, 0.0, 47.312]], "sites_fractional": [["Si", 0.0028, 0.5015, 0.5781], ["Si", 0.1671, 0.8329, 0.5782], ["Si", 0.0009, 0.0023, 0.5823], ["Si", 0.1677, 0.3325, 0.5819], ["Si", 0.3331, 0.6668, 0.5786], ["Si", 0.3345, 0.1695, 0.5817], ["Si", 0.5001, 0.4997, 0.5776], ["Si", 0.6681, 0.8331, 0.5783], ["Si", 0.5036, 0.0023, 0.5792], ["Si", 0.6669, 0.3306, 0.5794], ["Si", 0.8326, 0.6668, 0.5782], ["Si", 0.8353, 0.1679, 0.5774], ["C", 0.1677, 0.6673, 0.5648], ["C", 0.3349, 0.0009, 0.5672], ["C", 0.1675, 0.167, 0.5671], ["C", 0.3335, 0.5003, 0.5665], ["C", 0.5009, 0.8339, 0.5666], ["C", 0.5021, 0.3336, 0.5665], ["C", 0.6673, 0.6671, 0.5646], ["C", 0.8341, 0.0001, 0.5663], ["C", 0.6675, 0.1671, 0.5648], ["C", 0.8336, 0.4993, 0.5668], ["C", 0.0004, 0.834, 0.5668], ["C", 0.0021, 0.3348, 0.5661], ["Si", 0.1668, 0.6666, 0.5255], ["Si", 0.3335, 0.0004, 0.5266], ["Si", 0.1667, 0.1666, 0.5272], ["Si", 0.3328, 0.4995, 0.5263], ["Si", 0.5001, 0.8335, 0.5261], ["Si", 0.5, 0.3328, 0.5263], ["Si", 0.6668, 0.6669, 0.5254], ["Si", 0.8339, 1.0, 0.5263], ["Si", 0.6664, 0.1667, 0.5256], ["Si", 0.8331, 0.4995, 0.5261], ["Si", 0.0002, 0.834, 0.5265], ["Si", 0.0008, 0.3335, 0.5262], ["C", 0.1667, 0.5, 0.5128], ["C", 0.3333, 0.8333, 0.5128], ["C", 0.1667, 1.0, 0.5128], ["C", 0.3333, 0.3333, 0.5128], ["C", 0.5, 0.6667, 0.5128], ["C", 0.5, 0.1667, 0.5128], ["C", 0.6667, 0.5, 0.5128], ["C", 0.8333, 0.8333, 0.5128], ["C", 0.6667, 1.0, 0.5128], ["C", 0.8333, 0.3333, 0.5128], ["C", 0.0, 0.6667, 0.5128], ["C", 0.0, 0.1667, 0.5128], ["Si", 0.1667, 0.5, 0.4728], ["Si", 0.3333, 0.8333, 0.4728], ["Si", 0.1667, 1.0, 0.4728], ["Si", 0.3333, 0.3333, 0.4728], ["Si", 0.5, 0.6667, 0.4728], ["Si", 0.5, 0.1667, 0.4728], ["Si", 0.6667, 0.5, 0.4728], ["Si", 0.8333, 0.8333, 0.4728], ["Si", 0.6667, 1.0, 0.4728], ["Si", 0.8333, 0.3333, 0.4728], ["Si", 0.0, 0.6667, 0.4728], ["Si", 0.0, 0.1667, 0.4728], ["C", 0.1667, 0.6667, 0.4595], ["C", 0.3333, 0.0, 0.4595], ["C", 0.1667, 0.1667, 0.4595], ["C", 0.3333, 0.5, 0.4595], ["C", 0.5, 0.8333, 0.4595], ["C", 0.5, 0.3333, 0.4595], ["C", 0.6667, 0.6667, 0.4595], ["C", 0.8333, 0.0, 0.4595], ["C", 0.6667, 0.1667, 0.4595], ["C", 0.8333, 0.5, 0.4595], ["C", 0.0, 0.8333, 0.4595], ["C", 0.0, 0.3333, 0.4595], ["Si", 0.1667, 0.6667, 0.4196], ["Si", 0.3333, 0.0, 0.4196], ["Si", 0.1667, 0.1667, 0.4196], ["Si", 0.3333, 0.5, 0.4196], ["Si", 0.5, 0.8333, 0.4196], ["Si", 0.5, 0.3333, 0.4196], ["Si", 0.6667, 0.6667, 0.4196], ["Si", 0.8333, 0.0, 0.4196], ["Si", 0.6667, 0.1667, 0.4196], ["Si", 0.8333, 0.5, 0.4196], ["Si", 0.0, 0.8333, 0.4196], ["Si", 0.0, 0.3333, 0.4196], ["C", 1.0, 0.5, 0.4064], ["C", 0.1667, 0.8333, 0.4064], ["C", 0.0, 0.0, 0.4064], ["C", 0.1667, 0.3333, 0.4064], ["C", 0.3333, 0.6667, 0.4064], ["C", 0.3333, 0.1667, 0.4064], ["C", 0.5, 0.5, 0.4064], ["C", 0.6667, 0.8333, 0.4064], ["C", 0.5, 1.0, 0.4064], ["C", 0.6667, 0.3333, 0.4064], ["C", 0.8333, 0.6667, 0.4064], ["C", 0.8333, 0.1667, 0.4064], ["Si", 1.0, 0.5, 0.3664], ["Si", 0.1667, 0.8333, 0.3664], ["Si", 0.0, 0.0, 0.3664], ["Si", 0.1667, 0.3333, 0.3664], ["Si", 0.3333, 0.6667, 0.3664], ["Si", 0.3333, 0.1667, 0.3664], ["Si", 0.5, 0.5, 0.3664], ["Si", 0.6667, 0.8333, 0.3664], ["Si", 0.5, 1.0, 0.3664], ["Si", 0.6667, 0.3333, 0.3664], ["Si", 0.8333, 0.6667, 0.3664], ["Si", 0.8333, 0.1667, 0.3664], ["C", 0.1667, 0.6667, 0.353], ["C", 0.3333, 0.0, 0.353], ["C", 0.1667, 0.1667, 0.353], ["C", 0.3333, 0.5, 0.353], ["C", 0.5, 0.8333, 0.353], ["C", 0.5, 0.3333, 0.353], ["C", 0.6667, 0.6667, 0.353], ["C", 0.8333, 0.0, 0.353], ["C", 0.6667, 0.1667, 0.353], ["C", 0.8333, 0.5, 0.353], ["C", 0.0, 0.8333, 0.353], ["C", 0.0, 0.3333, 0.353], ["H", 0.1667, 0.6667, 0.3304], ["H", 0.3333, 0.0, 0.3304], ["H", 0.1667, 0.1667, 0.3304], ["H", 0.3333, 0.5, 0.3304], ["H", 0.5, 0.8333, 0.3304], ["H", 0.5, 0.3333, 0.3304], ["H", 0.6667, 0.6667, 0.3304], ["H", 0.8333, 0.0, 0.3304], ["H", 0.6667, 0.1667, 0.3304], ["H", 0.8333, 0.5, 0.3304], ["H", 0.0, 0.8333, 0.3304], ["H", 0.0, 0.3333, 0.3304], ["Si", 0.9985, 0.4978, 0.001], ["Si", 0.1692, 0.8341, 0.9973], ["Si", 0.9954, 0.9993, 0.0007], ["Si", 0.1661, 0.3349, 0.0002], ["Si", 0.326, 0.659, 0.0003], ["Si", 0.335, 0.1664, 0.0014], ["Si", 0.4978, 0.4981, 0.9984], ["Si", 0.6684, 0.8368, 0.9992], ["Si", 0.4977, 0.9979, 0.0017], ["Si", 0.6611, 0.3283, 0.0004], ["Si", 0.8328, 0.6673, 0.9968], ["Si", 0.8327, 0.167, 0.0025], ["C", 0.1641, 0.6665, 0.0132], ["C", 0.3321, 0.9987, 0.014], ["C", 0.1659, 0.1664, 0.012], ["C", 0.3323, 0.4984, 0.0137], ["C", 0.4966, 0.829, 0.0117], ["C", 0.4995, 0.3332, 0.0139], ["C", 0.6674, 0.6683, 0.0113], ["C", 0.8318, 0.9999, 0.0147], ["C", 0.6653, 0.165, 0.0142], ["C", 0.8299, 0.4984, 0.0113], ["C", 0.9998, 0.8329, 0.0114], ["C", 0.9992, 0.3326, 0.0144], ["Si", 0.1662, 0.667, 0.053], ["Si", 0.3327, 0.9993, 0.0534], ["Si", 0.1667, 0.1669, 0.053], ["Si", 0.3331, 0.4997, 0.0532], ["Si", 0.4991, 0.8318, 0.0529], ["Si", 0.5002, 0.3335, 0.0533], ["Si", 0.6672, 0.6673, 0.0521], ["Si", 0.8329, 0.9994, 0.0539], ["Si", 0.6662, 0.1666, 0.0538], ["Si", 0.8323, 0.4999, 0.0525], ["Si", 0.9998, 0.8328, 0.0522], ["Si", 0.0003, 0.3334, 0.0537], ["C", 0.1667, 0.5, 0.0664], ["C", 0.3333, 0.8333, 0.0664], ["C", 0.1667, 1.0, 0.0664], ["C", 0.3333, 0.3333, 0.0664], ["C", 0.5, 0.6667, 0.0664], ["C", 0.5, 0.1667, 0.0664], ["C", 0.6667, 0.5, 0.0664], ["C", 0.8333, 0.8333, 0.0664], ["C", 0.6667, 1.0, 0.0664], ["C", 0.8333, 0.3333, 0.0664], ["C", 0.0, 0.6667, 0.0664], ["C", 0.0, 0.1667, 0.0664], ["Si", 0.1667, 0.5, 0.1064], ["Si", 0.3333, 0.8333, 0.1064], ["Si", 0.1667, 1.0, 0.1064], ["Si", 0.3333, 0.3333, 0.1064], ["Si", 0.5, 0.6667, 0.1064], ["Si", 0.5, 0.1667, 0.1064], ["Si", 0.6667, 0.5, 0.1064], ["Si", 0.8333, 0.8333, 0.1064], ["Si", 0.6667, 1.0, 0.1064], ["Si", 0.8333, 0.3333, 0.1064], ["Si", 0.0, 0.6667, 0.1064], ["Si", 0.0, 0.1667, 0.1064], ["C", 0.1667, 0.6667, 0.1198], ["C", 0.3333, 0.0, 0.1198], ["C", 0.1667, 0.1667, 0.1198], ["C", 0.3333, 0.5, 0.1198], ["C", 0.5, 0.8333, 0.1198], ["C", 0.5, 0.3333, 0.1198], ["C", 0.6667, 0.6667, 0.1198], ["C", 0.8333, 0.0, 0.1198], ["C", 0.6667, 0.1667, 0.1198], ["C", 0.8333, 0.5, 0.1198], ["C", 0.0, 0.8333, 0.1198], ["C", 0.0, 0.3333, 0.1198], ["Si", 0.1667, 0.6667, 0.1597], ["Si", 0.3333, 0.0, 0.1597], ["Si", 0.1667, 0.1667, 0.1597], ["Si", 0.3333, 0.5, 0.1597], ["Si", 0.5, 0.8333, 0.1597], ["Si", 0.5, 0.3333, 0.1597], ["Si", 0.6667, 0.6667, 0.1597], ["Si", 0.8333, 0.0, 0.1597], ["Si", 0.6667, 0.1667, 0.1597], ["Si", 0.8333, 0.5, 0.1597], ["Si", 0.0, 0.8333, 0.1597], ["Si", 0.0, 0.3333, 0.1597], ["C", 1.0, 0.5, 0.1728], ["C", 0.1667, 0.8333, 0.1728], ["C", 0.0, 0.0, 0.1728], ["C", 0.1667, 0.3333, 0.1728], ["C", 0.3333, 0.6667, 0.1728], ["C", 0.3333, 0.1667, 0.1728], ["C", 0.5, 0.5, 0.1728], ["C", 0.6667, 0.8333, 0.1728], ["C", 0.5, 1.0, 0.1728], ["C", 0.6667, 0.3333, 0.1728], ["C", 0.8333, 0.6667, 0.1728], ["C", 0.8333, 0.1667, 0.1728], ["Si", 1.0, 0.5, 0.2129], ["Si", 0.1667, 0.8333, 0.2129], ["Si", 0.0, 0.0, 0.2129], ["Si", 0.1667, 0.3333, 0.2129], ["Si", 0.3333, 0.6667, 0.2129], ["Si", 0.3333, 0.1667, 0.2129], ["Si", 0.5, 0.5, 0.2129], ["Si", 0.6667, 0.8333, 0.2129], ["Si", 0.5, 1.0, 0.2129], ["Si", 0.6667, 0.3333, 0.2129], ["Si", 0.8333, 0.6667, 0.2129], ["Si", 0.8333, 0.1667, 0.2129], ["C", 0.1667, 0.6667, 0.2262], ["C", 0.3333, 0.0, 0.2262], ["C", 0.1667, 0.1667, 0.2262], ["C", 0.3333, 0.5, 0.2262], ["C", 0.5, 0.8333, 0.2262], ["C", 0.5, 0.3333, 0.2262], ["C", 0.6667, 0.6667, 0.2262], ["C", 0.8333, 0.0, 0.2262], ["C", 0.6667, 0.1667, 0.2262], ["C", 0.8333, 0.5, 0.2262], ["C", 0.0, 0.8333, 0.2262], ["C", 0.0, 0.3333, 0.2262], ["H", 0.1667, 0.6667, 0.2488], ["H", 0.3333, 0.0, 0.2488], ["H", 0.1667, 0.1667, 0.2488], ["H", 0.3333, 0.5, 0.2488], ["H", 0.5, 0.8333, 0.2488], ["H", 0.5, 0.3333, 0.2488], ["H", 0.6667, 0.6667, 0.2488], ["H", 0.8333, 0.0, 0.2488], ["H", 0.6667, 0.1667, 0.2488], ["H", 0.8333, 0.5, 0.2488], ["H", 0.0, 0.8333, 0.2488], ["H", 0.0, 0.3333, 0.2488], ["O", 0.6431, 0.8539, 0.8853], ["Sr", 0.9063, 0.0518, 0.8686], ["Sr", 0.8386, 0.3256, 0.9258], ["O", 0.072, 0.3826, 0.7005], ["Sr", 0.4648, 0.391, 0.9208], ["O", 0.9496, 0.777, 0.909], ["O", 0.4897, 0.486, 0.9654], ["Si", 0.5555, 0.9176, 0.8665], ["O", 0.6637, 0.8084, 0.6134], ["O", 0.8054, 0.6582, 0.6131], ["O", 0.6444, 0.0905, 0.8705], ["O", 0.9716, 0.8727, 0.6787], ["Si", 0.4447, 0.1384, 0.7838], ["Sr", 0.1359, 0.8841, 0.7171], ["Sr", 0.2594, 0.391, 0.7912], ["O", 0.9198, 0.6109, 0.7158], ["O", 0.3088, 0.0008, 0.7999], ["Si", 0.0058, 0.0948, 0.7457], ["O", 0.221, 0.212, 0.9028], ["O", 0.1655, 0.3402, 0.6154], ["O", 0.8091, 0.0877, 0.8217], ["O", 0.8339, 0.16, 0.9675], ["Sr", 0.0526, 0.9518, 0.8016], ["Sr", 0.1364, 0.9958, 0.9299], ["O", 0.989, 0.6959, 0.8087], ["O", 0.4085, 0.3094, 0.8621], ["O", 0.1217, 0.4915, 0.9188], ["Si", 0.198, 0.3567, 0.7128], ["O", 0.6722, 0.3093, 0.6148], ["O", 0.6633, 0.5438, 0.7399], ["O", 0.1539, 0.6568, 0.6597], ["Si", 0.8361, 0.0211, 0.9518], ["O", 0.4797, 0.0807, 0.7544], ["O", 0.9155, 0.426, 0.7954], ["O", 0.6667, 0.4079, 0.6929], ["Sr", 0.7186, 0.804, 0.7367], ["O", 0.1954, 0.6056, 0.8044], ["O", 0.8081, 0.8475, 0.8296], ["O", 0.4163, 0.2735, 0.7783], ["Sr", 0.3791, 0.8216, 0.7768], ["Si", 0.7115, 0.9134, 0.8158], ["O", 0.5908, 0.8617, 0.7004], ["O", 0.6821, 0.6912, 0.9231], ["O", 0.76, 0.359, 0.7421], ["O", 0.0087, 0.485, 0.9664], ["O", 0.1437, 0.187, 0.7233], ["Si", 0.5829, 0.6906, 0.8974], ["Si", 0.8159, 0.6564, 0.9276], ["O", 0.6609, 0.6537, 0.6583], ["Si", 0.2275, 0.2216, 0.8689], ["O", 0.4974, 0.0104, 0.9664], ["Si", 0.6772, 0.1641, 0.627], ["Sr", 0.0487, 0.5125, 0.7433], ["Sr", 0.016, 0.342, 0.6508], ["O", 0.2972, 0.6333, 0.9652], ["O", 0.9743, 0.0086, 0.9658], ["Sr", 0.7813, 0.2896, 0.8388], ["Sr", 0.2444, 0.5599, 0.8625], ["O", 0.0229, 0.5257, 0.6135], ["Si", 0.6603, 0.6614, 0.6252], ["Si", 0.1715, 0.6707, 0.6265], ["O", 0.8616, 0.0623, 0.9197], ["Sr", 0.5807, 0.0908, 0.7043], ["O", 0.7615, 0.4952, 0.916], ["Si", 0.1529, 0.4883, 0.9513], ["Si", 0.033, 0.5704, 0.8134], ["O", 0.3871, 0.8505, 0.8753], ["Sr", 0.7838, 0.9274, 0.6661], ["Sr", 0.4728, 0.3449, 0.6564], ["O", 0.1591, 0.3502, 0.9653], ["O", 0.1652, 0.8123, 0.6137], ["Sr", 0.7008, 0.4681, 0.7863], ["O", 0.6905, 0.8776, 0.9648], ["O", 0.5846, 0.1932, 0.8051], ["O", 0.3474, 0.1779, 0.6153], ["O", 0.4426, 0.5177, 0.827], ["O", 0.1436, 0.2982, 0.8556], ["O", 0.9922, 0.9959, 0.6159], ["Sr", 0.7785, 0.1681, 0.7726], ["O", 0.5334, 0.0217, 0.614], ["O", 0.5186, 0.5165, 0.6126], ["Sr", 0.3958, 0.0673, 0.8486], ["O", 0.3519, 0.1612, 0.9663], ["O", 0.4174, 0.6204, 0.9056], ["O", 0.363, 0.104, 0.688], ["O", 0.3148, 0.6742, 0.6134], ["Sr", 0.883, 0.6308, 0.666], ["Sr", 0.3501, 0.6723, 0.6957], ["O", 0.3236, 0.3959, 0.6893], ["O", 0.5572, 0.8631, 0.8342], ["O", 0.6377, 0.2936, 0.9652], ["O", 0.6574, 0.8786, 0.7831], ["O", 0.9922, 0.9366, 0.7507], ["O", 0.6658, 0.4571, 0.8377], ["O", 0.8231, 0.1733, 0.6123], ["O", 0.0413, 0.177, 0.7759], ["O", 0.7148, 0.1656, 0.6593], ["O", 0.2503, 0.7464, 0.7335], ["Si", 0.5276, 0.4694, 0.8475], ["O", 0.4693, 0.1344, 0.9202], ["Sr", 0.4286, 0.2888, 0.7261], ["Sr", 0.176, 0.0056, 0.6484], ["Sr", 0.3672, 0.8127, 0.9274], ["O", 0.0054, 0.5306, 0.8476], ["O", 0.8432, 0.6709, 0.9623], ["O", 0.1868, 0.8439, 0.9635], ["Sr", 0.878, 0.6752, 0.8582], ["Si", 0.7545, 0.4821, 0.7221], ["O", 0.6006, 0.5857, 0.8743], ["Si", 0.4896, 0.1489, 0.953], ["O", 0.8577, 0.0756, 0.7324], ["O", 0.1587, 0.0582, 0.8553], ["O", 0.2688, 0.4598, 0.7405]]}, "definitions": "The barrier for holes is the channel's valence edge less the insulator's, and that for electrons is the insulator's conduction edge less the channel's. By our own rule, the glass's valence edge passes over one filled level for every 20 anions, which in oxides usually puts it 0.2 to 0.7 eV under the highest, and with nitrogen can put it further. Its conduction edge passes over up to as many empty levels that are spread over fewer than ten atoms.", "run_times": ["r²SCAN and HSE06 on the channel's crystal (8 atoms): 8 s on 16 vCPUs (Intel Xeon).", "melt, quench and vibrations of the glass with PET-MAD, 6 runs (108 atoms): 1,565 to 3,192 s each on 4 vCPUs (AMD EPYC).", "r²SCAN relaxation of the glass in the DFT code, 6 runs (108 atoms): 127 to 496 s each on 16 vCPUs (AMD EPYC, Intel Xeon).", "levels of the glass in the DFT code, once with HSE06 and twice with dielectric-dependent PBE0, 6 runs (108 atoms): 203 to 370 s each on 16 vCPUs (AMD EPYC, Intel Xeon).", "melt and quench of the insulator on the channel with PET-MAD, 10 runs (281 atoms): 1,185 to 1,636 s each on 16 vCPUs (AMD EPYC).", "r²SCAN relaxation of the stack in the DFT code, 10 runs (377 atoms): 220 to 976 s each on 16 vCPUs (Intel Xeon)."]}